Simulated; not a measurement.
{"subject": "GaP with Al on 3.12% of the Ga sites (7.7×10²⁰ cm⁻³)", "series": ["Dopants on 3.12% of the Ga sites of GaP (7.7×10²⁰ cm⁻³)", "Al on Ga in GaP"], "host": {"name": "GaP", "space_group": "F-43m", "conventional_vectors_ang": {"a": [5.452, 0.0, 0.0], "b": [0.0, 5.452, 0.0], "c": [0.0, 0.0, 5.452]}, "about": "Its lattice was relaxed beforehand in our DFT code, with r²SCAN.", "conduction_edge_at": "0.86 of the way from Γ to X", "valence_edge_at": "Γ"}, "cell": {"about": "One neutral dopant in a periodic cell with the undoped lattice, so the dopants form an ordered array, all of them substitutional, with no pairs, clusters or compensating defects. It doesn't show whether so much can be dissolved, or how much of it would be active in a real sample. In particular, one neutral dopant can't form a negative DX centre by taking another's electron.", "formula": "Ga31P32Al", "nearest_dopants_apart_ang": 10.9, "vectors_ang": [[10.904, 0.0, 0.0], [0.0, 10.904, 0.0], [0.0, 0.0, 10.904]]}, "structure": {"method": "r²SCAN in VASP 6.6.1 (our patched build), on a k-mesh of 3×3×3, through Γ, with our own optimiser. PBEsol first relaxed 6 starts with no symmetry in a cell of 64 atoms: the dopant on its site, with its neighbours moved out or in, with a bond broken in either of two ways, and shaken. r²SCAN then relaxed the lowest few there, each with the symmetry that it nearly had, and the best once more with no symmetry and a bond stretched. A form with less symmetry is taken only if it's lower by about 0.03 eV. In r²SCAN, a dopant whose valence differs from the replaced atom's began with a moment, and unless one is given lost it, or was lower without it. A hybrid's own relaxation, which wasn't run, might trap a carrier that this leaves free.", "site": "Ga site, beside 4 P", "point_group": "-43m", "keeps_the_site's_symmetry": true, "dopant's_move_ang": 0.0, "bonds_ang": ["P 2.361", "P 2.361", "P 2.361", "P 2.361"], "the_replaced_atom's_bonds_ang": ["P 2.361", "P 2.361", "P 2.361", "P 2.361"], "atoms_near_the_dopant_ang": ["Al 0.000 0.000 0.000", "P -1.363 -1.363 1.363", "P -1.363 1.363 -1.363", "P 1.363 -1.363 -1.363", "P 1.363 1.363 1.363", "Ga 0.001 2.728 2.728", "Ga -0.001 2.728 -2.728", "Ga -0.001 -2.728 2.728", "Ga 0.001 -2.728 -2.728", "Ga 2.728 0.001 2.728", "Ga 2.728 -0.001 -2.728", "Ga 2.728 2.728 0.001", "Ga 2.728 -2.728 -0.001", "Ga -2.728 -0.001 2.728", "Ga -2.728 0.001 -2.728", "Ga -2.728 2.728 -0.001", "Ga -2.728 -2.728 0.001"]}, "lattice_strain": {"method": "r²SCAN in VASP 6.6.1 (our patched build): the doped cell's stress, less the undoped cell's and corrected for the plane waves' cutoff and the forces left on its atoms, over the host's stiffness. This is the strain that would free the cell, to first order, averaged over the dopant's orientations. It includes the free carriers' own effect. The bands below are at the undoped lattice, and the gap's further change is the undoped host's under this strain, in r²SCAN.", "known_error": "Against measured lattices, for 17 dopants in Si, Ge, diamond, GaAs, GaSb and two oxides, the median error in the strain over the dopants' density was 0.25 Å³, or 9%, with every sign right, which passed our check. In those oxides, Nb's in SrTiO₃ was 1% too large, and Sn's in In₂O₃ 37% too small. It has no layered host.", "mean_linear_strain_percent": 0.014, "linear_strain_over_the_dopants'_density_ang3": 0.19, "gap's_further_change_eV": 0.001}, "bands": {"method": "Each method is a self-consistent run in VASP 6.6.1 (our patched build) on the structure above, with a Gaussian smearing of 0.08 eV and no spin–orbit coupling. Our own script unfolds its orbitals by projecting them on the host's Bloch states. A doped cell's band edge is where most of the weight of the host's edge state has gone, so the dopant's own states may lie in the gap beyond it. Where the dopant splits degenerate states, an edge or valley is the mean of those that fold onto one k-point of the cell. Changes are from the same cell with no dopant, and an edge's own shift is against the mean potential at the cores of the host's atoms beyond the dopant's neighbours. A share on an atom is that of the weight within all the atoms' spheres. Carriers count as free where over half of their orbital (or 35%, if that gives a whole number of them) lies on the host's few states nearest the edge, or nearly all on its nearest dozen, and the edge itself holds some. Two filled orbitals that share one such state evenly count as one. The plane waves reach 430 eV, with the PAW files Al_GW, Ga_d_GW and P_GW.", "known_error": "For 11 isovalent dopants in tetrahedral hosts and In₂O₃, HSE06's change of gap, with the lattice free, always had the measured sign, and a median error of 0.02 eV, or 18% (15 to 34% in the meta-GGAs). It missed our check on the differences between one host's dopants. In our tests on F in ZnO and Al in Si, a cutoff of 620 eV with finer grids moved the meta-GGAs' change of gap, Fermi level and mass by at most 1%. For Al in 54 atoms of Si, a finer k-mesh moved HSE06's by 3%, 1% and under 1%. The array's shape matters. For 147 dopants in two shapes of cell, scaled to one concentration, r²SCAN's change of gap differed by a median of 0.012 eV (28% of it), and for one in ten by over 0.04 eV, or more than its own size. ", "HSE06, a screened hybrid": {"k_mesh": "2×2×2, shifted off Γ", "spin": "It was run without spin.", "outcome": "It gives no free carriers.", "undoped_gap_eV": 2.262, "gap_change_eV": 0.003, "conduction_edge": {"shift_eV": -0.012, "weight_kept_percent": 99, "on_the_dopant_percent": 1.3}, "valence_edge": {"shift_eV": -0.015, "weight_kept_percent": 100, "on_the_dopant_percent": 0.4}, "gap_between_the_cell's_filled_and_empty_bands_at_the_k_points_run_eV": 2.265, "next_valleys": [{"band": "conduction", "at": "L", "from_the_edge_when_undoped_eV": 0.24, "change_eV": 0.021}, {"band": "conduction", "at": "Γ", "from_the_edge_when_undoped_eV": 0.508, "change_eV": 0.046}], "conduction_band_at_the_level_that_one_electron_for_each_dopant_would_reach": {"slope_over_the_undoped_band's": 1.0, "at_each_pair_of_k_points": [1.01, 0.99, 1.0, 1.0], "with_only_the_seven_nearest_put_down_to_the_array": 1.0, "with_the_array's_own_slowing": 1.0, "weight_kept_percent": 99, "on_the_dopant_percent": 1.2, "mostly_in_its_shell": "p", "on_the_replaced_atom_when_undoped_percent": 1.9}}, "r²SCAN, a meta-GGA": {"k_mesh": "6×6×6, shifted off Γ", "spin": "It was run without spin.", "outcome": "It gives no free carriers.", "undoped_gap_eV": 1.85, "gap_change_eV": 0.005, "conduction_edge": {"shift_eV": -0.01, "weight_kept_percent": 99, "on_the_dopant_percent": 1.2}, "valence_edge": {"shift_eV": -0.015, "weight_kept_percent": 100, "on_the_dopant_percent": 0.4}, "gap_between_the_cell's_filled_and_empty_bands_at_the_k_points_run_eV": 1.855, "next_valleys": [{"band": "conduction", "at": "L", "from_the_edge_when_undoped_eV": 0.184, "change_eV": 0.021}, {"band": "conduction", "at": "Γ", "from_the_edge_when_undoped_eV": 0.486, "change_eV": 0.04}], "conduction_band_at_the_level_that_one_electron_for_each_dopant_would_reach": {"slope_over_the_undoped_band's": 1.0, "at_each_pair_of_k_points": [1.01, 1.0, 1.0, 1.0], "with_only_the_seven_nearest_put_down_to_the_array": 1.0, "with_the_array's_own_slowing": 0.99, "weight_kept_percent": 99, "on_the_dopant_percent": 1.1, "mostly_in_its_shell": "p", "on_the_replaced_atom_when_undoped_percent": 1.9}}, "TASK, a meta-GGA made for band gaps": {"k_mesh": "6×6×6, shifted off Γ", "spin": "It was run without spin.", "outcome": "It gives no free carriers.", "undoped_gap_eV": 2.371, "gap_change_eV": 0.005, "conduction_edge": {"shift_eV": -0.01, "weight_kept_percent": 99, "on_the_dopant_percent": 1.0}, "valence_edge": {"shift_eV": -0.016, "weight_kept_percent": 100, "on_the_dopant_percent": 0.4}, "gap_between_the_cell's_filled_and_empty_bands_at_the_k_points_run_eV": 2.367, "next_valleys": [{"band": "conduction", "at": "L", "from_the_edge_when_undoped_eV": 0.232, "change_eV": 0.023}, {"band": "conduction", "at": "Γ", "from_the_edge_when_undoped_eV": 0.797, "change_eV": 0.086}], "conduction_band_at_the_level_that_one_electron_for_each_dopant_would_reach": {"slope_over_the_undoped_band's": 0.99, "at_each_pair_of_k_points": [1.02, 0.98, 0.99, 0.99], "with_only_the_seven_nearest_put_down_to_the_array": 0.99, "with_the_array's_own_slowing": 0.99, "weight_kept_percent": 98, "on_the_dopant_percent": 1.0, "mostly_in_its_shell": "p", "on_the_replaced_atom_when_undoped_percent": 1.9}}, "LAK, a meta-GGA made for gaps and bonding": {"k_mesh": "6×6×6, shifted off Γ", "spin": "It was run without spin.", "outcome": "It gives no free carriers.", "undoped_gap_eV": 2.245, "gap_change_eV": 0.006, "conduction_edge": {"shift_eV": -0.009, "weight_kept_percent": 99, "on_the_dopant_percent": 1.2}, "valence_edge": {"shift_eV": -0.015, "weight_kept_percent": 100, "on_the_dopant_percent": 0.4}, "gap_between_the_cell's_filled_and_empty_bands_at_the_k_points_run_eV": 2.252, "next_valleys": [{"band": "conduction", "at": "L", "from_the_edge_when_undoped_eV": 0.23, "change_eV": 0.02}, {"band": "conduction", "at": "Γ", "from_the_edge_when_undoped_eV": 0.665, "change_eV": null}], "conduction_band_at_the_level_that_one_electron_for_each_dopant_would_reach": {"slope_over_the_undoped_band's": 1.0, "at_each_pair_of_k_points": [1.01, 1.0, 1.0, 1.0], "with_only_the_seven_nearest_put_down_to_the_array": 1.0, "with_the_array's_own_slowing": 0.99, "weight_kept_percent": 99, "on_the_dopant_percent": 1.2, "mostly_in_its_shell": "p", "on_the_replaced_atom_when_undoped_percent": 1.9}}, "agreement": "The methods agree on the number of free carriers. At the undoped lattice the gap changes by no more than 0.01 eV in HSE06, r²SCAN, TASK and LAK."}, "run_times": ["PBEsol relaxation of a doped cell in VASP, 6 runs (64 atoms): 153 to 375 s each on 8 vCPUs (AMD EPYC).", "r²SCAN relaxation of a doped cell in VASP, 2 runs (64 atoms): 813 to 2,850 s each on 32 vCPUs (AMD EPYC).", "r²SCAN stress of the doped cell in VASP (64 atoms): 1,087 s on 32 vCPUs (Intel Xeon).", "r²SCAN stress of the undoped cell in VASP (64 atoms): 1,033 s on 32 vCPUs (Intel Xeon).", "r²SCAN bands of the doped cell in VASP (64 atoms): 858 s on 32 vCPUs (Intel Xeon).", "r²SCAN bands of the undoped cell in VASP (64 atoms): 984 s on 32 vCPUs (AMD EPYC).", "TASK bands of the doped cell in VASP (64 atoms): 2,858 s on 32 vCPUs (AMD EPYC).", "TASK bands of the undoped cell in VASP (64 atoms): 3,994 s on 32 vCPUs (AMD EPYC).", "LAK bands of the doped cell in VASP (64 atoms): 844 s on 32 vCPUs (Intel Xeon).", "LAK bands of the undoped cell in VASP (64 atoms): 972 s on 32 vCPUs (AMD EPYC).", "HSE06 bands of the doped cell in VASP (64 atoms): 5,709 s on 32 vCPUs (AMD EPYC).", "HSE06 bands of the undoped cell in VASP (64 atoms): 5,835 s on 32 vCPUs (AMD EPYC)."]}